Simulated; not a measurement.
{"series": "Core levels of bare Cu", "what_changes": "the face", "about": "These values are gathered from the members' own records, and the series may have further members that aren't given here. A pair of members is compared in the methods that have both. The methods disagree on it if two put it in opposite orders, each by more than any stated margin, and it's otherwise too close to tell if one is within that margin. Signs are counted likewise. A percentage is null where the mean size is within the margin. Agreement between methods doesn't show that they're right.", "quantities": [{"quantity": "shift from the substrate's own line, of a top atom of the substrate's cation, metal or semiconductor, in eV", "methods_and_checks": ["Plane-wave PAW DFT in VASP 6.6.1, as the difference of total energies with and without a core hole, corrected on a surface for the hole's periodic images. Each functional takes the same structure, which r²SCAN+rVV10 in our DFT code relaxed, mostly from a learned potential's proposal. Each element's binding energies are tied to one measured line, so the functionals' agreement on their size shows little, and it's their changes between members that test them. The runs have a frozen core, and on our test molecules r²SCAN's 2p shifts of Al, Si, P and S were on average 6 to 7% larger than all-electron PySCF's, by up to 0.6 eV, and some metals' were off by as large a share or more. A small shift whose initial- and final-state parts nearly cancel can be off by a larger one. A member with unlike atoms of an element gives the sort that its note names. Unless the quantity names an element, that atom can be of another element from one member to the next, as the one that binds comes first. Outside metals each face has its own zero, its vacuum level, so a change of binding energy between faces includes that of their potentials, and spectra wouldn't show it as it stands. Members can differ in their site and coverage, and their own records have the known errors."], "members": [{"member": "bare Cu(111)", "note": "2p3/2 of Cu bonded to 9 Cu", "r²SCAN": -0.32, "RPBE": -0.31, "PBEsol": -0.32}, {"member": "bare Cu(100)", "note": "2p3/2 of Cu bonded to 8 Cu", "r²SCAN": -0.37, "RPBE": -0.37, "PBEsol": -0.39}, {"member": "bare Cu(110)", "note": "2p3/2 of Cu bonded to 7 Cu", "r²SCAN": -0.43, "RPBE": -0.43, "PBEsol": -0.45}], "agreement": {"margin": 0.1, "all methods": {"on_each_member's_sign": {"agree": 3, "disagree": 0}, "on_each_pair's_order": {"agree": 1, "disagree": 0, "too_close_to_tell": 2}}, "RPBE against r²SCAN": {"on_each_member's_sign": {"agree": 3, "disagree": 0}, "on_each_pair's_order": {"agree": 1, "disagree": 0, "too_close_to_tell": 2}, "mean_difference": 0.00333, "mean_absolute_difference_as_percent_of_the_mean_size": 0.9, "mean_absolute_difference_in_changes_between_members_as_percent_of_their_mean_size": null}, "PBEsol against r²SCAN": {"on_each_member's_sign": {"agree": 3, "disagree": 0}, "on_each_pair's_order": {"agree": 1, "disagree": 0, "too_close_to_tell": 2}, "mean_difference": -0.0133, "mean_absolute_difference_as_percent_of_the_mean_size": 3.6, "mean_absolute_difference_in_changes_between_members_as_percent_of_their_mean_size": null}}}]}